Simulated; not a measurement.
{"formula": "SrPdAuIn2", "space_group": "P4/nmm", "property": "Mössbauer parameters", "of": {"nucleus": "197Au"}, "method": {"name": "r²SCAN", "program": "dft", "known_error": "Those of linear gold(I) were 11 to 38% too small, and those of square-planar gold(III) up to 1.9 mm/s off, most of all where the measured one is near zero."}, "notes": ["Spin–orbit coupling is left out, which can move the gradients at and beside Au and In. In our tests it moved some heavy elements' by next to nothing, and Bi's in Bi₂Se₃ by over half.", "The line was fitted to shifts from −1.47 to +2.45 mm/s, so one outside that range may be further off."], "values": {"sites": {"Au": {"isomer_shift_mm_per_s": null, "quadrupole_splitting_mm_per_s": -0.28, "Vzz_1e21_V_per_m2": -2.66, "asymmetry": 0, "Vzz_axis": "along c (towards a neighbouring In)"}}}, "structure": {"origin_choice": 2, "cell": {"a": 4.658, "c": 11.18}, "sites": [["Sr", "2c", 0.25, 0.25, 0.2391], ["Pd", "2a", 0.75, 0.25, 0], ["Au", "2c", 0.25, 0.25, 0.6423], ["In", "2b", 0.75, 0.25, 0.5], ["In", "2c", 0.25, 0.25, 0.8857]], "relaxed_in": "r²SCAN", "starting_structure": "a calculated one from the Open Quantum Materials Database"}, "ground_state": {"method": "r²SCAN", "program": "dft", "energy_above_hull_meV_per_atom": 21, "magnetic_order": "none"}, "notes_on_the_results": {"notes": ["The parameters are for atoms at rest. Velocities are for the γ ray of 77.3 keV. The splitting has the sign of eQVzz, for the ground level's tabulated quadrupole moment Q of +547 mb (Stone, IAEA, INDC(NDS)-0833, 2021).", "At Au the isomer shift comes out as +4.27 mm/s.", "At Au, a coarser mesh of k-points changes the quadrupole splitting by 0.06 mm/s.", "By Löwdin's projections in the DFT code, Au's d orbitals hold 9.63 electrons, and dxy + dx²−y² − (dxz + dyz)/2 − dz² is 0.00, with z along the axis of Vzz. These counts move charge from anions to cations, so they compare only between sites with like neighbours, and to about 0.03 electron. A positive imbalance makes Vzz more positive, but uneven p orbitals, which aren't counted, often outweigh it.", "The isomer shift is against a source in Pt, from the density at the nucleus by a straight line that is fitted to the measured shifts of 12 sites. It misses those by nearly a fifth of their range, so the shift isn't given as a value."]}, "run_times": {"this_property": ["r²SCAN single point with electric field gradients (10 atoms, 1,620 k-points): 2.0 min on 4 vCPUs (Intel Xeon).", "r²SCAN single point with electric field gradients on a coarser k-mesh as a check (10 atoms, 768 k-points): 34 s on 4 vCPUs (Intel Xeon).", "r²SCAN single point (10 atoms, 384 k-points): 29 s on 4 vCPUs (AMD EPYC).", "Together these used 12 vCPU-minutes."]}}